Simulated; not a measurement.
{"formula": "LiCmCu2P2", "space_group": "P-3m1", "property": "band gap", "method": {"name": "HSE06, without phonons or spin–orbit coupling", "program": "dft"}, "notes": ["The run keeps the crystal's symmetry, so it could miss a gap that needs orbitals or charges to order.", "HSE06 exaggerates a metal's splitting of the spins, and can make a half-metal of one that really has no such gap, or no moments.", "The remaining notes are on the crystal's structure and ground state.", "Nearly all the compounds of Cm from which the hull is built are copies of like elements' compounds, so a missing competing phase is likelier than usual.", "r²SCAN can choose the wrong magnetic order in a metal."], "caution": "Some of these results are doubtful; see the notes after them.", "values": {"band_gap_eV": 0.0, "gap_of_one_spin_eV": 0.41}, "structure": {"cell": {"a": 3.987, "c": 6.661}, "sites": [["Li", "1a", 0, 0, 0], ["Cm", "1b", 0, 0, 0.5], ["Cu", "2d", "1/3", "2/3", 0.1624], ["P", "2d", "1/3", "2/3", 0.767]], "relaxed_in": "r²SCAN", "starting_structure": "a calculated one, made by putting other elements into a structure from the Materials Project or the Crystallography Open Database, with its cell estimated from like compounds, by learned potentials and a fit to DFT's volumes"}, "ground_state": {"method": "r²SCAN", "program": "dft", "energy_above_hull_meV_per_atom": 0, "band_gap_eV": 0.0, "band_gap_with_spin_orbit_eV": 0.0, "magnetic_order": "ferromagnetic"}, "notes_on_the_results": {"notes": ["It is a half-metal in HSE06: the minority spin has a gap of 0.41 eV, with the Fermi level about 0.3 eV above the gap's lower edge.", "In r²SCAN it isn't a half-metal."], "on_the_method": {"known_error": "In our tests HSE06 and r²SCAN disagreed on which magnets are half-metals, as on Co₂MnSi and Co₂FeSi, and we have no test of one spin's gap against measurement."}}, "run_times": {"this_property": ["HSE06 single point with band energies, 2 runs (6 atoms, 196 k-points, bands at 4 k-points, spin-polarised): 51 s to 2.0 min each on 16 vCPUs.", "PBEsol+U single point, 3 runs (6 atoms, 36 k-points, spin-polarised): 5 to 7 s each on 4 vCPUs (Intel Xeon), summing to 18 s.", "PBEsol+U search for the lowest filling of the orbitals (6 atoms, 36 k-points, spin-polarised, light settings): 4 s on 4 vCPUs (Intel Xeon).", "Together these used 47 vCPU-minutes."]}}